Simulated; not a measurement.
{"material": "amorphous As₃₉Ge₇Si₆S₄₈", "family": "chalcogenide glasses", "design": {"Ge": 7, "As": 39, "Sb": 0, "Si": 6, "Ga": 0, "chalcogens": {"S": 100}}, "nominal_atomic_percent": {"As": 39, "Ge": 7, "Si": 6, "S": 48.0}, "method": "A learned potential (a NEP fitted to r²SCAN-D3) cooled 16 melts of about 400 atoms from 1400 K at 0.5 K/ps in LAMMPS. The melts were cooled under 0.1 GPa, which was then released. The densities and neighbours are the potential's, at 300 K, over the 16 that stayed amorphous. The mean coordination counts an atom's neighbours, which lie within 1.18 times the sum of the covalent radii. The neighbours are counted in the same way. The rest are means over small cells, which the potential quenched faster. r²SCAN-D3 in the DFT code relaxed the atoms without spin, in a cell whose volume the potential had set, and HSE06 was run on the result. A gap lies between a cell's highest filled and lowest empty levels at Γ. The gap without tail states leaves about four orbitals per hundred atoms out of each band. The formation energy is from the elements' crystals, with no correction. The quench is many orders of magnitude faster than any real melt's, and the glass has no hydrogen or pores, so a deposited film may be denser or lighter. This composition may crystallise or unmix when it is really melted. In tests r²SCAN-D3 lowered the potential's resting cells by 20 to 75 meV/atom, so the potential's structures are approximate.", "check_against_measurements": {"summary": "This method's density was compared with 44 bulk chalcogenide glasses. It was 5% low on average and 12% low at worst, and a change between any two was off by 4.4% (root mean square). Between like glasses of one series it did no better than keeping the volume of an atom constant. The error follows the composition, for a reason that is unchecked. Ge–As–Se glasses with at most 25% Ge and at least 60% Se were 6 to 10% too light and GeS₂ 12%, while selenides with 33 to 40% Ge were within 2%, glasses with Ga within about 3%, and tellurides 0 to 5% too light. The number density is the same quantity over the known mean mass, so it has the same errors. No deposited film was compared, and nor was any gap, formation energy or coordination number.", "properties": {"density": {"bar": "met", "least_change_taken_as_resolved": "13%"}, "number density": {"bar": "met", "least_change_taken_as_resolved": "13%"}}}, "density_g_per_cm3": {"mean": 3.027, "standard_error": 0.01}, "atoms_per_nm3": {"mean": 35.482, "standard_error": 0.123}, "mean_coordination": {"mean": 2.655, "standard_error": 0.002}, "formation_energy_ev_per_atom": {"mean": -0.165, "standard_error": 0.004}, "r2scan_gap_ev": {"mean": 1.088, "standard_error": 0.082}, "r2scan_gap_without_tail_states_ev": {"mean": 1.981, "standard_error": 0.042}, "hse06_gap_ev": {"mean": 1.551, "standard_error": 0.091}, "hse06_gap_without_tail_states_ev": {"mean": 2.496, "standard_error": 0.041}, "each_glass_density_g_per_cm3": [2.999, 3.031, 3.041, 2.998, 3.097, 3.019, 2.993, 3.047, 3.036, 3.04, 3.133, 2.985, 3.032, 2.967, 3.023, 2.994], "neighbours": {"As": {"As": {"number": 1.763, "distance_angstrom": 2.516}, "Ge": {"number": 0.059, "distance_angstrom": 2.478}, "Si": {"number": 0.0, "distance_angstrom": 2.406}, "S": {"number": 1.19, "distance_angstrom": 2.28}}, "Ge": {"As": {"number": 0.33, "distance_angstrom": 2.478}, "Ge": {"number": 0.013, "distance_angstrom": 2.603}, "Si": {"number": 0.002, "distance_angstrom": 2.7}, "S": {"number": 3.641, "distance_angstrom": 2.247}}, "Si": {"As": {"number": 0.003, "distance_angstrom": 2.406}, "Ge": {"number": 0.003, "distance_angstrom": 2.7}, "Si": {"number": 0.01, "distance_angstrom": 2.58}, "S": {"number": 3.997, "distance_angstrom": 2.135}}, "S": {"As": {"number": 0.967, "distance_angstrom": 2.28}, "Ge": {"number": 0.531, "distance_angstrom": 2.247}, "Si": {"number": 0.5, "distance_angstrom": 2.135}, "S": {"number": 0.003, "distance_angstrom": 2.028}}}, "small_cells": {"asked": 6, "relaxed": 6, "with_hse06": 6, "whose_relaxation_ended_early": 0, "with_crystalline_order": 0}, "run_times": ["a learned potential's quench at 0.5 K/ps in LAMMPS, 4 melts to a run, 4 runs (400 atoms): 5,523 to 6,563 s each on 4 vCPUs (AMD EPYC).", "a learned potential's quench of 6 small cells in LAMMPS (82 atoms): 265 s on 4 vCPUs (AMD EPYC).", "r²SCAN-D3 relaxation, 6 runs (81 to 83 atoms): 211 to 377 s each on 16 vCPUs (Intel Xeon).", "r²SCAN-D3 single point, 6 runs (81 to 83 atoms): 10 to 21 s each on 16 vCPUs (Intel Xeon).", "HSE06 single point, 6 runs (81 to 83 atoms): 28 to 64 s each on 16 vCPUs (Intel Xeon)."]}